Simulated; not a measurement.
{"formula": "Ca4Ni3Cu", "space_group": "Pmm2", "property": "Bader charges", "method": {"name": "r²SCAN, with Bader's analysis of the density", "program": "our DFT code", "known_error": "In our tests on over 100 crystals, our DFT code's and VASP's mean charges of an element differed by 0.01 e in the median, and by about 0.3 e at most, in perchlorates, where our DFT code's match a calculation with all the electrons."}, "notes": ["Sites are numbered by element in the order of the structure's list, and are given only where an element's atoms differ by 0.05 e or more.", "A Bader charge is not an oxidation state: in a salt it's usually smaller, and in an alloy it also counts how the atoms share the space.", "Our own script averages the atoms' charges, and gives any maximum of the density on a bond between two like atoms of a non-metal or metalloid to those atoms.", "Electrons between the atoms, as in an electride, count as an atom's unless the density has a maximum there."], "values": {"mean_charges_e": {"Ca": 1.28, "Ni": -1.31, "Cu": -1.21}, "charges_of_unlike_sites_e": {"Ni1": -1.3, "Ni2": -1.34, "Ni3": -1.29}, "mean_basin_volumes_Å3": {"Ca": 15.8, "Ni": 28.5, "Cu": 28.6}}, "structure": {"cell": {"a": 4.062, "b": 4.207, "c": 10.39}, "sites": [["Ca", "1a", 0, 0, 0], ["Ca", "1b", 0, 0.5, 0.4993], ["Ca", "1c", 0.5, 0, 0.7097], ["Ca", "1d", 0.5, 0.5, 0.2195], ["Ni", "1a", 0, 0, 0.3112], ["Ni", "1b", 0, 0.5, 0.8025], ["Ni", "1c", 0.5, 0, 0.4037], ["Cu", "1d", 0.5, 0.5, 0.9128]], "relaxed_in": "r²SCAN", "starting_structure": "a calculated one from the Alexandria database"}, "ground_state": {"method": "r²SCAN", "program": "our DFT code", "energy_above_hull_meV_per_atom": 41, "magnetic_order": "none"}, "run_times": {"this_property": ["Our DFT code, r²SCAN single point with Bader charges (8 atoms, 486 k-points): 66 s on 4 vCPUs (AMD EPYC)."]}}